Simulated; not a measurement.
{"formula": "CH3KO4S", "space_group": "P2_1/c", "property": "relaxed structure and formation energy", "method": {"name": "r²SCAN+rVV10", "program": "dft", "known_error": "On molecular and organic crystals with hydrogen in our tests, none with a Hubbard U, it put 14 formation energies 0.1 eV per atom below their measured enthalpies, and made volumes 5% too small, on average. Its competing phases and elements may have used one too. Put on one zero, their energies agreed within 0.13 meV per atom in nine of ten, but about one magnetic run in fifty ended in another state."}, "notes": ["The hull is built from a list of measured and predicted phases of these elements, in the same method. Most of those were relaxed by a learned potential and then loosely by DFT, which in a few left the potential's cell as it was.", "The formation energy leaves out zero-point energy, which matters with so much hydrogen.", "An organic compound can lie far above the hull and still keep, since its bonds change only over high barriers.", "The groups are judged by their atoms' distances, and leave out bonds to metals.", "A label such as H1 counts that element's sites, in the structure's order.", "The formation energy is relative to bcc K, H₂ molecules, graphite, O₂ molecules and orthorhombic S₈.", "Our list of phases has no other structure of this formula, so none was compared.", "The gap in r²SCAN+rVV10 is typically 20 to 30% too narrow, by our tests."], "values": {"formation_energy_eV_per_atom": -1.175, "energy_above_hull_meV_per_atom": 143, "cohesive_energy_eV_per_atom": 4.19, "band_gap_eV": 6.4, "gap_is_direct": false, "least_direct_gap_eV": 6.47, "density_g_per_cm3": 2.21, "volume_Å3_per_atom": 11.26, "magnetic_order": "none", "covalent_groups_of_non_metals_per_formula_unit": {"CH3O4S": 1}, "dimensions_of_bonding": 2, "is_polar": false, "nearest_neighbours_Å": {"H–C": 1.09, "C–O": 1.44, "O–S": 1.45, "K–O": 2.72}, "neighbours": {"K": "9 O at 2.72 to 3.02 Å [1 more O at 3.48 Å]", "H1, H2 and H3": "1 C at 1.09 Å", "C": "3 H at 1.09 Å and 1 O at 1.44 Å", "O1 and O2": "1 S at 1.45 to 1.46 Å and 3 K at 2.74 to 2.98 Å", "O3": "1 S at 1.46 Å and 2 K at 2.72 and 3.02 Å", "O4": "1 C at 1.44 Å, 1 S at 1.61 Å (C–O–S 115°) and 1 K at 2.92 Å", "S": "4 O (1 at 1.45, 2 at 1.46 and 1 at 1.61 Å)"}, "shortest_distances_of_other_pairs_Å": {"K–K": 3.56}, "lowest_mixture_of_other_formulas": [{"formula": "H2O", "space_group": "R-3", "share_of_atoms": 0.45, "formation_energy_eV_per_atom": -1.067, "structure_is_from": "the Materials Project"}, {"formula": "K2SO4", "space_group": "Pnma", "share_of_atoms": 0.35, "formation_energy_eV_per_atom": -2.098, "structure_is_from": "the Materials Project"}, {"formula": "CO2", "space_group": "Pa-3", "share_of_atoms": 0.075, "formation_energy_eV_per_atom": -1.384, "structure_is_from": "the Materials Project"}, {"formula": "C", "share_of_atoms": 0.075}, {"formula": "S", "share_of_atoms": 0.05}], "energy_above_that_mixture_meV_per_atom": 143}, "measured": ["Measured at 130 K: a = 9.160 Å, b = 6.947 Å, c = 7.331 Å and β = 93.15° (Denehy et al., Chemical Communications, 2005; COD 7100683). The relaxed volume is 3.3% smaller. In the measured cell, the relaxed fractional coordinates put every atom but H within 0.06 Å of its measured place, and every H within 0.19 Å. A measured place of H is often rough, above all where it was found with X-rays, which hardly see H and put it too near the atom that it is bonded to.", "Measured: volume 11.65 Å³/atom (130 K, diffraction)."], "structure": {"cell": {"a": 9.024, "b": 6.864, "c": 7.281, "beta": 92.8}, "sites": [["K", "4e", 0.1349, 0.0899, 0.1657], ["H", "4e", 0.4233, 0.5466, 0.3843], ["H", "4e", 0.4738, 0.1131, 0.3108], ["H", "4e", 0.5009, 0.2148, 0.6306], ["C", "4e", 0.4504, 0.6644, 0.2911], ["O", "4e", 0.0795, 0.6939, 0.0519], ["O", "4e", 0.1579, 0.0315, 0.7966], ["O", "4e", 0.2722, 0.0518, 0.5049], ["O", "4e", 0.3165, 0.7379, 0.2001], ["S", "4e", 0.1982, 0.5744, 0.1325]], "relaxed_in": "r²SCAN+rVV10", "before_relaxation": {"source": "a measured one from the Crystallography Open Database", "space_group": "P2_1/c", "cell": {"a": 9.16, "b": 6.947, "c": 7.331, "beta": 93.15}, "sites": [["K", "4e", 0.1332, 0.091, 0.1666], ["H", "4e", 0.4242, 0.5545, 0.3753], ["H", "4e", 0.4883, 0.1053, 0.3014], ["H", "4e", 0.4999, 0.2393, 0.6417], ["C", "4e", 0.4487, 0.6571, 0.2906], ["O", "4e", 0.0823, 0.6945, 0.0592], ["O", "4e", 0.1597, 0.0304, 0.7975], ["O", "4e", 0.2671, 0.0496, 0.5073], ["O", "4e", 0.3169, 0.7317, 0.2018], ["S", "4e", 0.1983, 0.5746, 0.1358]]}}, "notes_on_the_results": {"notes": ["DFT reaches this structure both by itself and after a learned potential has taken the relaxation's first steps. No distortion of lower symmetry was looked for, except any that an order of spins or orbitals brings, so the crystal may be unstable against one.", "The strongest bonds, judged by their lengths, form layers, and the shortest contact between those is H–H at 2.22 Å. Between atoms other than H it is C–O at 3.45 Å.", "The relaxed crystal is itself among the listed phases, and the Materials Project or the COD lists a sample in its space group.", "No moments survive from a start with parallel spins.", "The band gap is indirect, from a point near k = (0.5, 0.43, 0) to a point near k = (0.34, 0, 0.16). The least direct gap lies at a point near k = (0.42, 0, 0.08). Here k is in the reciprocal axes of the conventional cell."]}, "run_times": {"relaxation_and_ground_state": ["The learned potential PET-MAD, first guess at the structure, which DFT may not use (40 atoms): 14 s on 4 vCPUs (Intel Xeon).", "r²SCAN+rVV10 single point, 2 runs (40 atoms, 24 k-points, spin-polarised): 9 to 15 s each on 16 vCPUs (AMD EPYC).", "r²SCAN+rVV10 relaxation, 4 runs (40 atoms): from 15 s (18 k-points, 8 steps) to 30 s (24 k-points, 13 steps) on 16 vCPUs (AMD EPYC), summing to 87 s.", "r²SCAN+rVV10 single point with band energies, 4 runs (40 atoms, 24 k-points): from 9 s (bands at 10 k-points) to 16 s (bands at 69 k-points) on 16 vCPUs (AMD EPYC), summing to 50 s.", "Together these used 44 vCPU-minutes."]}}